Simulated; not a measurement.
{"formula": "Nb2Pt9Al", "space_group": "P4/mmm", "property": "electric field gradients and quadrupole couplings", "method": {"name": "r²SCAN", "program": "dft", "known_error": "These runs use's own PAW data, which differ from the ground state's."}, "notes": ["The gradients are for atoms at rest. Vzz is the tensor's principal value of largest size. A coupling is the size of eQVzz/h, for the isotope's tabulated quadrupole moment Q (Stone, IAEA, INDC(NDS)-0833, 2021). A site's number counts its element's sites in the structure's order.", "Spin–orbit coupling is left out, which can move the gradients at and beside Pt. In our tests it moved some heavy elements' by next to nothing, and Bi's in Bi₂Se₃ by over half."], "caution": "Some of these results are doubtful; see the notes after them.", "structure": {"cell": {"a": 3.945, "c": 11.87}, "sites": [["Nb", "2g", 0, 0, 0.3277], ["Pt", "1c", 0.5, 0.5, 0], ["Pt", "2e", 0, 0.5, 0.5], ["Pt", "2h", 0.5, 0.5, 0.3332], ["Pt", "4i", 0, 0.5, 0.1665], ["Al", "1a", 0, 0, 0]], "relaxed_in": "r²SCAN", "starting_structure": "a calculated one from the Alexandria database"}, "values": {"sites": {"Nb": {"Vzz_1e21_V_per_m2": 2.08, "asymmetry": 0.0, "isotope": "93Nb", "quadrupole_coupling_size_MHz": 16.1, "highest_NQR_line_MHz": 2.68}, "Pt1": {"Vzz_1e21_V_per_m2": -12.0, "asymmetry": 0.0, "Vzz_axis": "along c"}, "Pt2": {"Vzz_1e21_V_per_m2": -7.36, "asymmetry": 0.01, "Vzz_axis": "at right angles to c"}, "Pt3": {"Vzz_1e21_V_per_m2": -5.19, "asymmetry": 0.0, "Vzz_axis": "along c"}, "Pt4": {"Vzz_1e21_V_per_m2": -11.4, "asymmetry": 0.12, "Vzz_axis": "at right angles to c"}, "Al": {"Vzz_1e21_V_per_m2": 0.27, "asymmetry": 0.0, "isotope": "27Al", "quadrupole_coupling_size_MHz": 0.945, "highest_NQR_line_MHz": 0.283}}}, "ground_state": {"method": "r²SCAN", "program": "dft", "energy_above_hull_meV_per_atom": 56, "magnetic_order": "none"}, "notes_on_the_results": {"notes": ["By Löwdin's projections in the DFT code, Pt1's d orbitals hold 9.03 electrons, and dxy + dx²−y² − (dxz + dyz)/2 − dz² is +0.01, with z along the axis of Vzz; Pt2's d orbitals hold 8.94 electrons, and dxy + dx²−y² − (dxz + dyz)/2 − dz² is −0.04, with z along the axis of Vzz; Pt4's d orbitals hold 8.96 electrons, and dxy + dx²−y² − (dxz + dyz)/2 − dz² is −0.04, with z along the axis of Vzz. These counts move charge from anions to cations, so they compare only between sites with like neighbours, and to about 0.03 electron. A positive imbalance makes Vzz more positive, but uneven p orbitals, which aren't counted, often outweigh it.", "The gradient at Pt1, Pt2, Pt3 and Pt4 is what is left of large parts that cancel.", "At Nb and Al, a coarser mesh of k-points may change the gradient by up to a quarter, or by 0.04 × 10²¹ V/m² where it is small.", "We haven't compared a gradient at Pt1, Pt2, Pt3 and Pt4 with measurement, so the known error doesn't cover it."]}, "run_times": {"this_property": ["r²SCAN single point with electric field gradients (12 atoms, 1,014 k-points): 33 s on 4 vCPUs (Intel Xeon).", "r²SCAN single point with electric field gradients on a coarser k-mesh as a check (12 atoms, 486 k-points): 13 s on 4 vCPUs (AMD EPYC).", "r²SCAN single point (12 atoms, 486 k-points): 39 s on 4 vCPUs (Intel Xeon).", "Together these used 5.7 vCPU-minutes."]}}